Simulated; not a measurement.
{"formula": "SrSnO3", "space_group": "Pnma", "property": "Raman spectrum", "method": {"name": "harmonic modes at Γ, from force constants, Born charges and Raman tensors by perturbation theory in r²SCAN, with Placzek's formula for a powder's areas at 532 nm and 300 K, off resonance", "program": "The DFT code, with our own scripts for the modes, their symmetries and their areas", "known_error": "In our tests on 40 insulators, half of 110 measured Raman lines were met within 1.4%, and nine in ten within 7%; the line of largest area was the one that is measured strongest in 8 of 10 crystals (whose spectra we took from memory), and no efficiency was set against a measured one."}, "notes": ["Strongest means of largest area. Widths aren't calculated, and a narrow line may stand taller.", "Only a few kinds of bond are examined in naming a mode's motion, so it may also stretch others.", "The values leave out spin–orbit coupling.", "The remaining notes are on the crystal's structure and ground state.", "The gap in r²SCAN is typically 20 to 30% too narrow, by our tests."], "caution": "Some of these results are doubtful; see the notes after them.", "values": {"lines_allowed_by_symmetry": 24, "strongest_line_cm-1": 234, "strongest_line_percent_of_area": 32, "strongest_line_efficiency_1e-9_per_cm_per_sr": 43, "total_efficiency_1e-9_per_cm_per_sr": 140, "lines": [{"frequency_cm-1": 96, "symmetry": "Ag", "area_percent_of_strongest": 36, "kinetic_energy_and_motion": "Sr 75%, O 25%"}, {"frequency_cm-1": 117, "symmetry": "Ag", "area_percent_of_strongest": 10, "kinetic_energy_and_motion": "Sr 51%, O 49%"}, {"frequency_cm-1": 118, "symmetry": "B2g", "area_percent_of_strongest": "<1", "kinetic_energy_and_motion": "Sr 97%"}, {"frequency_cm-1": 130, "symmetry": "B2g", "area_percent_of_strongest": "<1", "kinetic_energy_and_motion": "O 71%, Sr 29%"}, {"frequency_cm-1": 133, "symmetry": "B1g", "area_percent_of_strongest": 14, "kinetic_energy_and_motion": "O 85%"}, {"frequency_cm-1": 140, "symmetry": "B3g", "area_percent_of_strongest": 3, "kinetic_energy_and_motion": "Sr 97%"}, {"frequency_cm-1": 152, "symmetry": "B2g", "area_percent_of_strongest": 10, "kinetic_energy_and_motion": "Sr 72%, O 28%"}, {"frequency_cm-1": 165, "symmetry": "B1g", "area_percent_of_strongest": "<1", "kinetic_energy_and_motion": "Sr 78%, O 22%"}, {"frequency_cm-1": 175, "symmetry": "Ag", "area_percent_of_strongest": 12, "kinetic_energy_and_motion": "Sr 69%, O 31%"}, {"frequency_cm-1": 234, "symmetry": "Ag", "area_percent_of_strongest": 100, "kinetic_energy_and_motion": "O 96%"}, {"frequency_cm-1": 263, "symmetry": "Ag", "area_percent_of_strongest": 91, "kinetic_energy_and_motion": "O 98%"}, {"frequency_cm-1": 281, "symmetry": "B3g", "area_percent_of_strongest": "<1", "kinetic_energy_and_motion": "O 97%"}, {"frequency_cm-1": 308, "symmetry": "B1g", "area_percent_of_strongest": 4, "kinetic_energy_and_motion": "O 93%"}, {"frequency_cm-1": 325, "symmetry": "B2g", "area_percent_of_strongest": "<1", "kinetic_energy_and_motion": "O 98%"}, {"frequency_cm-1": 372, "symmetry": "B2g", "area_percent_of_strongest": 2, "kinetic_energy_and_motion": "O 99%"}, {"frequency_cm-1": 395, "symmetry": "B3g", "area_percent_of_strongest": 8, "kinetic_energy_and_motion": "O 100%"}, {"frequency_cm-1": 404, "symmetry": "Ag", "area_percent_of_strongest": 10, "kinetic_energy_and_motion": "O 100%"}, {"frequency_cm-1": 431, "symmetry": "B2g", "area_percent_of_strongest": "<1", "kinetic_energy_and_motion": "O 100%"}, {"frequency_cm-1": 500, "symmetry": "B1g", "area_percent_of_strongest": 2, "kinetic_energy_and_motion": "O 100%; stretches Sn–O"}, {"frequency_cm-1": 502, "symmetry": "B3g", "area_percent_of_strongest": 6, "kinetic_energy_and_motion": "O 100%; stretches Sn–O"}, {"frequency_cm-1": 505, "symmetry": "Ag", "area_percent_of_strongest": 2, "kinetic_energy_and_motion": "O 100%; stretches Sn–O"}, {"frequency_cm-1": 696, "symmetry": "B1g", "area_percent_of_strongest": 2, "kinetic_energy_and_motion": "O 99%; stretches Sn–O"}, {"frequency_cm-1": 731, "symmetry": "B2g", "area_percent_of_strongest": "<1", "kinetic_energy_and_motion": "O 100%; stretches Sn–O"}, {"frequency_cm-1": 751, "symmetry": "B3g", "area_percent_of_strongest": "<1", "kinetic_energy_and_motion": "O 100%; stretches Sn–O"}], "optical_modes_by_where_symmetry_allows_them": {"Raman": "7Ag + 5B1g + 7B2g + 5B3g", "infrared": "9B1u + 7B2u + 9B3u", "neither Raman nor infrared": "8Au"}, "mean_electronic_permittivity": 3.98}, "structure": {"cell": {"a": 5.73, "b": 8.087, "c": 5.721}, "sites": [["Sr", "4c", 0.0268, 0.25, 0.4944], ["Sn", "4a", 0, 0, 0], ["O", "4c", 0.4865, 0.25, 0.5673], ["O", "8d", 0.2178, 0.5354, 0.7174]], "relaxed_in": "r²SCAN", "starting_structure": "a measured one from the Crystallography Open Database"}, "ground_state": {"method": "r²SCAN", "program": "dft", "energy_above_hull_meV_per_atom": 0, "magnetic_order": "none"}, "notes_on_the_results": {"notes": ["The line at 263 cm⁻¹ is 91% as strong as the strongest, so a small error could make them change places.", "In the vibration at 234 cm⁻¹, with the largest move of an atom taken as 0.1 Å, the first-order changes of length include −0.01 to +0.07 Å for Sr–O (2.52 to 2.86 Å long, and changing most at 2.67).", "For the three strongest lines, the sites with at least 15% of the kinetic energy are: O1 (68%) and O2 (28%) in the Ag line at 234 cm⁻¹; O1 (63%) and O2 (36%) in the Ag line at 263 cm⁻¹; Sr (75%) and O2 (25%) in the Ag line at 96 cm⁻¹. An element's sites are numbered in the structure's order.", "With a least direct gap of only 2.67 eV in r²SCAN, the Raman strengths are rough, and in our test a gap of 1.2 eV gave ZnO the wrong strongest line. They grow fast as a gap narrows, so any error in the gap shows in them, and a laser of 2.33 eV that is near the real gap, or above it, gives other strengths, by resonance.", "A separate calculation of its harmonic spectrum, by frozen waves, found no imaginary mode at its own wavevectors."]}, "run_times": {"this_property": ["r²SCAN DFPT Γ-point phonons, permittivity and Born charges with their ground state (20 atoms, 72 k-points, further k-points of its own for the field's response): 73 s on 16 vCPUs (Intel Xeon).", "r²SCAN DFPT Raman tensors and χ⁽²⁾ with their ground state (20 atoms, 48 k-points, 100-point k-mesh for the density and further k-points of its own for the field's response): 2.2 min on 16 vCPUs (AMD EPYC).", "Together these used 54 vCPU-minutes."]}}